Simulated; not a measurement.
{"formula": "Zr3Au4Sn4", "space_group": "I-42m", "property": "electric field gradients and quadrupole couplings", "method": {"name": "r²SCAN", "program": "dft", "known_error": "These runs use's own PAW data, which differ from the ground state's."}, "notes": ["The gradients are for atoms at rest. Vzz is the tensor's principal value of largest size. A coupling is the size of eQVzz/h, for the isotope's tabulated quadrupole moment Q (Stone, IAEA, INDC(NDS)-0833, 2021). A site's number counts its element's sites in the structure's order.", "Spin–orbit coupling is left out, which can move the gradients at and beside Au and Sn. In our tests it moved some heavy elements' by next to nothing, and Bi's in Bi₂Se₃ by over half.", "The remaining notes are on the crystal's structure and ground state.", "In an intermetallic compound, boride, carbide or silicide of a transition metal, the gap in r²SCAN can be too wide as well as too narrow."], "values": {"sites": {"Zr1": {"Vzz_1e21_V_per_m2": 0.039, "asymmetry": 0.0, "isotope": "91Zr", "quadrupole_coupling_size_MHz": 0.166, "highest_NQR_line_MHz": 0.05}, "Zr2": {"Vzz_1e21_V_per_m2": -0.44, "asymmetry": 0.0, "isotope": "91Zr", "quadrupole_coupling_size_MHz": 1.88, "highest_NQR_line_MHz": 0.565}, "Au": {"Vzz_1e21_V_per_m2": 5.59, "asymmetry": 0.44, "Vzz_axis": "towards a neighbouring Sn", "isotope": "197Au", "quadrupole_coupling_size_MHz": 74.0, "highest_NQR_line_MHz": 38.2}, "Sn1": {"Vzz_1e21_V_per_m2": 13.1, "asymmetry": 0.02}, "Sn2": {"Vzz_1e21_V_per_m2": -11.9, "asymmetry": 0.65}}}, "structure": {"cell": {"a": 6.448, "c": 12.866}, "sites": [["Zr", "2a", 0, 0, 0], ["Zr", "4d", 0, 0.5, 0.25], ["Au", "8i", 0.2394, 0.2394, 0.1274], ["Sn", "4c", 0, 0.5, 0], ["Sn", "4e", 0, 0, 0.2651]], "relaxed_in": "r²SCAN", "starting_structure": "a calculated one from the Open Quantum Materials Database"}, "ground_state": {"method": "r²SCAN", "program": "dft", "energy_above_hull_meV_per_atom": 0, "magnetic_order": "none"}, "notes_on_the_results": {"notes": ["By Löwdin's projections in the DFT code, Au's d orbitals hold 9.49 electrons, and dxy + dx²−y² − (dxz + dyz)/2 − dz² is −0.09, with z along the axis of Vzz. These counts move charge from anions to cations, so they compare only between sites with like neighbours, and to about 0.03 electron. A positive imbalance makes Vzz more positive, but uneven p orbitals, which aren't counted, often outweigh it.", "The gradient at Au is less sure than the known error says. Those of linear gold(I) were 11 to 38% too small, and those of square-planar gold(III) up to 1.9 mm/s off, most of all where the measured one is near zero."]}, "run_times": {"this_property": ["r²SCAN single point with electric field gradients (11 atoms, 147 k-points): 25 s on 4 vCPUs (Intel Xeon).", "r²SCAN single point (11 atoms, 147 k-points): 18 s on 4 vCPUs (AMD EPYC).", "Together these used 2.9 vCPU-minutes."]}}